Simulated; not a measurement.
{"formula": "SrZn2Si2", "space_group": "P4/nmm", "property": "optical response and colour of a metal", "method": {"name": "r²SCAN", "program": "dft", "known_error": "In our tests on 21 metals, its reflectance near 633 nm missed the measured one by 4 percentage points in the median, but by 19 to 28 in copper, TiN and AuAl₂, and in an earlier test by 38 in VN."}, "notes": ["The spectrum is that of independent particles, without local fields or spin–orbit coupling. The free electrons' damping isn't calculated, but taken as 0.1 eV. The transitions between bands are smeared by 0.1 eV, and their lifetimes, which would smooth peaks and dips, are left out.", "A reflectance is a flat surface's at normal incidence, and the colour is that of its mirror reflection in daylight. They and ε are means over polarisations. The film is free-standing and has that mean ε, and the sunlight is AM1.5G. The sphere is far smaller than the wavelength, and a value for a range is a mean over photon energy. The dip is the lowest clear local minimum from 390 to 750 nm, and its place is only rough.", "The lowest plasmon is taken as the first energy at which ε₁ rises through zero with an ε₂ under 2, or under 5 if that zero is sharp. The strongest peak of energy loss can lie far higher. Over 8 eV ε₁ often grazes zero, so the plasmon can be many eV wide, and another zero could have counted. Its energy hasn't been tested against measurement."], "structure": {"origin_choice": 2, "cell": {"a": 4.264, "c": 10.474}, "sites": [["Sr", "2c", 0.25, 0.25, 0.2487], ["Zn", "2a", 0.75, 0.25, 0], ["Zn", "2c", 0.25, 0.25, 0.6329], ["Si", "2b", 0.75, 0.25, 0.5], ["Si", "2c", 0.25, 0.25, 0.8669]], "relaxed_in": "r²SCAN", "starting_structure": "a calculated one from the Open Quantum Materials Database"}, "values": {"unscreened_plasma_energy_of_free_electrons_eV": 4.92, "least_unscreened_plasma_energy_over_polarisations_eV": 1.78, "polarisation_of_plasmon_and_onset": "across c", "lowest_plasmon_eV": 13.78, "interband_onset_eV": null, "reflectance_percent": {"450 nm": 55, "550 nm": 48, "633 nm": 43, "650 nm": 42}, "permittivity_at_633_nm": {"ε1": 15, "ε2": 13}, "dip_in_reflectance": {"wavelength_nm": 750, "reflectance_percent": 39}, "interband_ε2": {"0.5 eV": 33, "0.75 eV": 24, "1 eV": 14, "1.25 eV": 7.7, "1.5 eV": 6.4, "2 eV": 14, "3 eV": 23, "5 eV": 7.0}, "colour_CIELAB": {"L*": 74, "a*": -1, "b*": -8, "C*": 8}, "sunlight_absorbed_by_an_opaque_piece_percent": 46, "daylight_through_a_10_nm_film_percent": 22, "width_of_hyperbolic_range_eV": 0.53, "absorption_of_a_small_sphere_in_water_um2_per_um3": {"400 to 700 nm": 9.2, "700 to 1350 nm": 7.2}, "mean_interband_ε2_from_800_to_2500_nm": 16}, "ground_state": {"method": "r²SCAN", "program": "dft", "energy_above_hull_meV_per_atom": 41, "magnetic_order": "none"}, "notes_on_the_results": {"notes": ["The free electrons' plasma energy is 4.92 eV (5.9 across c and 1.8 along c). The plasmon is given for light polarised across c, where the crystal conducts best. That polarisation's ε₁ first rises through zero at 1.60 eV, but with an ε₂ of 8.0 that is too damped to count as a plasmon. The lowest zero that is sharp, or has little loss, is the plasmon at 13.78 eV.", "Up to 8 eV, the mean ε₂ of the transitions between bands has local peaks of 36 at 0.6 eV and 26 at 2.7 eV. For light polarised across c, the ε₂ of the transitions between bands is already over 1 at 0.3 eV, the lowest energy that is looked at, so no onset is given. A clear window, in which it stays under 1 just above the plasmon, is looked for only where the plasmon lies under 5 eV.", "At 633 nm, by axis, ε is 7.2 + 12i across c and 30 + 17i along c. Depending on the polarisation, it reflects 39% across c and 51% along c, a contrast of 13 points by the unrounded values.", "Between 0.5 and 5 eV, a small sphere of it in water absorbs with its most prominent peak at 1.53 eV, where its cross-section for each volume is 14 μm² per μm³ and ε is −2.7 + 7.9i for the polarisation that absorbs most. By 5 eV that cross-section has risen further, to 68. The sphere's plasmon needs ε₁ near −3.5 and a small ε₂.", "From 0.85 eV to 1.38 eV the crystal is hyperbolic: ε₁ is negative for one polarisation and positive for another, and in both larger in size than ε₂. The loss matters least at 1.16 eV, where ε is −21 + 14i across c and 15 + 4.8i along c. Its lower end is set by the positive ε₁, and just beyond it ε is 8.6 + 8.7i along c. Its upper end is set by the negative ε₁, and just beyond it ε is −8.5 + 8.6i across c.", "The remaining notes are on the crystal's structure and ground state.", "The crystal lies 41 meV per atom above another structure of this formula, one built by analogy with a form of SrZn₂Ge₂, in space group I4/mmm."]}, "run_times": {"this_property": ["r²SCAN single point with independent-particle optics (10 atoms, 294 k-points, 147-point k-mesh for the optics, 109 bands, k·p interpolation between the k-points): 91 s on 4 vCPUs (Intel Xeon)."]}}